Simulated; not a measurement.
{"formula": "LaScMn2Si2C", "space_group": "Cm", "property": "electric field gradients and quadrupole couplings", "method": {"name": "r²SCAN", "program": "dft", "known_error": "In our tests on 74 crystals, none a known magnet or with a U, 83 quadrupole couplings lay typically 10% from the measured ones, but small ones can be far off, and in four salts with nearly degenerate d orbitals Fe's Mössbauer splittings were mostly 1.6 to 3 times too large."}, "notes": ["The gradients are for atoms at rest. Vzz is the tensor's principal value of largest size. A coupling is the size of eQVzz/h, for the isotope's tabulated quadrupole moment Q (Stone, IAEA, INDC(NDS)-0833, 2021). A site's number counts its element's sites in the structure's order.", "The gradients are those of the magnetic state, whose order, uneven filling of the orbitals or slight distortion can give a site a gradient or an asymmetry that the structure's symmetry forbids. Where it makes a site's atoms differ, the largest is given. An NQR line leaves out the hyperfine field of that order, which would split it.", "The remaining notes are on the crystal's structure and ground state.", "r²SCAN can give a metal moments that are too large, or that the real one lacks, and can choose the wrong order."], "values": {"sites": {"La": {"Vzz_1e21_V_per_m2": 3.99, "asymmetry": 0.76, "isotope": "139La", "quadrupole_coupling_size_MHz": 19.9, "highest_NQR_line_MHz": 4.0}, "Sc": {"Vzz_1e21_V_per_m2": -2.09, "asymmetry": 0.5, "Vzz_axis": "along b", "isotope": "45Sc", "quadrupole_coupling_size_MHz": 11.1, "highest_NQR_line_MHz": 2.32}, "Mn1": {"Vzz_1e21_V_per_m2": -4.48, "asymmetry": 0.38, "isotope": "55Mn", "quadrupole_coupling_size_MHz": 35.7, "highest_NQR_line_MHz": 10.4}, "Mn2": {"Vzz_1e21_V_per_m2": -4.35, "asymmetry": 0.27, "isotope": "55Mn", "quadrupole_coupling_size_MHz": 34.7, "highest_NQR_line_MHz": 10.3}, "Si1": {"Vzz_1e21_V_per_m2": 3.69, "asymmetry": 0.29}, "Si2": {"Vzz_1e21_V_per_m2": 2.57, "asymmetry": 0.18}, "C": {"Vzz_1e21_V_per_m2": -2.08, "asymmetry": 0.39}}}, "structure": {"cell": {"a": 10.971, "b": 3.922, "c": 7.045, "beta": 129.14}, "sites": [["La", "2a", 0, 0, 0], ["Sc", "2a", 0.1304, 0, 0.5757], ["Mn", "2a", 0.3712, 0, 0.2131], ["Mn", "2a", 0.7756, 0, 0.3845], ["Si", "2a", 0.4296, 0, 0.6056], ["Si", "2a", 0.709, 0, 0.9697], ["C", "2a", 0.5825, 0, 0.3293]], "relaxed_in": "r²SCAN", "starting_structure": "a calculated one from the Open Quantum Materials Database"}, "ground_state": {"method": "r²SCAN", "program": "dft", "energy_above_hull_meV_per_atom": 110, "magnetic_order": "ferrimagnetic"}, "notes_on_the_results": {"notes": ["At La, Mn1, Mn2, Si1, Si2 and C, a coarser mesh of k-points may change the gradient by up to a quarter, or by 0.04 × 10²¹ V/m² where it is small."]}, "run_times": {"this_property": ["r²SCAN single point with electric field gradients, 2 runs (7 atoms, spin-polarised): 75 s (1,728 k-points) and 1.9 min (3,600 k-points) on 16 vCPUs (AMD EPYC)."]}}